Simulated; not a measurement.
{"formula": "Ba2InAsSe5", "space_group": "Cmc2_1", "property": "effective masses", "method": {"name": "r²SCAN+rVV10 without spin–orbit coupling or phonons, as the bare bands' conductivity masses, averaged over each edge's carriers at 300 K", "program": "The DFT code and BoltzTraP2 26.3.1", "known_error": "In our tests against HSE06 with spin–orbit coupling, r²SCAN's mean masses were 8% off for the electrons of 12 semiconductors and 13% off for the holes of nine, which were mostly too light."}, "notes": ["A carrier's mass is the harmonic mean over directions.", "The distance to the next band is the least at one k-point, among the states within 0.1 eV of the edge.", "Spin–orbit coupling on its heavy atoms can change the masses markedly.", "Values are capped at 50 mₑ. A heavier mass is only rough, and the interpolation's noise can make it far too light.", "Coordinates of k are in the reciprocal axes of the conventional cell.", "The remaining notes are on the crystal's structure and ground state.", "The gap in r²SCAN+rVV10 is typically 20 to 30% too narrow, by our tests."], "values": {"electron_mass_mₑ": 0.63, "electron_masses_by_direction_mₑ": {"along a": 0.24, "along c": 2.7, "along b": 5.5}, "electron_density_of_states_mass_mₑ": 1.5, "effective_density_of_conduction_states_at_300_K_per_cm3": 4.5e+19, "conduction_bottom_at": "zone-boundary point k = (0, 1, 0)", "distance_to_the_next_conduction_band_eV": 0.0, "hole_mass_mₑ": 0.77, "hole_masses_by_direction_mₑ": {"along a": 0.44, "along c": 0.63, "along b": "over 50"}, "hole_density_of_states_mass_mₑ": 2.5, "effective_density_of_valence_states_at_300_K_per_cm3": 9.9e+19, "valence_top_at": "near k = (0.27, 0.93, 0.01)", "distance_to_the_next_valence_band_eV": 0.33}, "structure": {"cell": {"a": 4.229, "b": 18.845, "c": 13.047}, "sites": [["Ba", "4a", 0, 0.1144, 0], ["Ba", "4a", 0, 0.1316, 0.3877], ["In", "4a", 0, 0.435, 0.2384], ["As", "4a", 0, 0.2229, 0.6702], ["Se", "4a", 0, 0.0443, 0.627], ["Se", "4a", 0, 0.2832, 0.0411], ["Se", "4a", 0, 0.3064, 0.3191], ["Se", "4a", 0, 0.3495, 0.6913], ["Se", "4a", 0, 0.4974, 0.9087]], "relaxed_in": "r²SCAN+rVV10", "starting_structure": "a calculated one from the Alexandria database"}, "ground_state": {"method": "r²SCAN+rVV10", "program": "dft", "energy_above_hull_meV_per_atom": 36, "magnetic_order": "none"}, "notes_on_the_results": {"notes": ["Holes, whose edge lies at a point near k = (0.27, 0.93, 0.01): 0.44 mₑ along a, 0.63 along c and 210 along b, with a harmonic mean of 0.77. Their density-of-states mass, with all bands and valleys, is 2.49 mₑ. At the edge's own wavevector, the next band lies 0.54 eV lower. Among the states within 0.1 eV of the edge, that vertical distance falls to about 0.33 eV."]}, "run_times": {"this_property": ["r²SCAN+rVV10 single point with band energies, 6 runs (18 atoms, 20 k-points): from 17 s (bands at 28 k-points) to 2.4 min (bands at 320 k-points) on 16 vCPUs (AMD EPYC), summing to 8.8 min.", "r²SCAN+rVV10 single point with band energies (18 atoms, 20 k-points, bands at 1 k-point): 18 s on 4 vCPUs (AMD EPYC).", "BoltzTraP2, band interpolation and Boltzmann transport (18 atoms, 7 bands, 631 irreducible k-points): 21 s on 4 vCPUs (AMD EPYC).", "Together these used 2.4 vCPU-hours."]}}